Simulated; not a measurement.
{"formula": "Sr3Pu2HfAs6", "space_group": "C2/m", "property": "relaxed structure and formation energy", "method": {"name": "r²SCAN+rVV10", "program": "dft", "known_error": "On compounds of Pa to Cm in our tests, with or without rVV10, it missed over 50 measured formation enthalpies by 0.07 to 0.08 eV per atom and 147 volumes by 2.2% on average."}, "notes": ["A learned potential took the relaxation's first steps, and DFT finished it. No distortion of lower symmetry was looked for, except any that an order of spins or orbitals brings, so the crystal may be unstable against one.", "The values with spin–orbit coupling rest on a further run, with no atom moved and the spins started along c. All the others leave it out. With Pa to Cm we haven't tested the coupling's effect on the formation energy against measurement, and it can differ much between functionals and between programs.", "The hull is built from a list of measured and predicted phases of these elements, in the same method. Most of those were relaxed by a learned potential and then loosely by DFT, which in a few left the potential's cell as it was.", "In our tests the cohesive energies of 22 transition metals missed by 0.4 eV per atom on average, and a compound carries its elements' errors in proportion.", "In our tests the cohesive energies of Th to Cm missed by up to 1 eV per atom.", "The density takes Pu's mass number as 244.", "A label such as Sr1 counts that element's sites, in the structure's order.", "Our list of phases has no other structure of this formula, so none was compared.", "A partly filled 5f shell has several states in r²SCAN, and a calculation can end in one that is up to 0.1 eV per atom above the lowest, with another gap and another ranking of the magnetic orders.", "The moments on plutonium are the spins alone, without the orbital moment, which opposes the spin and is usually as large or larger. The real moments on plutonium, and their order, may be quite different, or they may vanish. With five 5f electrons plutonium's real moment is about 1 μB at most, and with six it is zero, so a larger spin here doesn't mean a larger real moment.", "Plutonium has no stable isotope, so this crystal is radioactive.", "Its gap is called direct or indirect in the zone of the magnetic cell, which is twice as large as the crystal's primitive cell and folds its bands.", "Its band edges weren't searched for again with spin–orbit coupling, so its gap with that may be too wide. Its two gaps alone don't show whether spin–orbit coupling has inverted the bands.", "r²SCAN+rVV10 can choose the wrong magnetic order, or give one to a crystal that really has none."], "caution": "Some of these results are doubtful; see the notes after them.", "values": {"formation_energy_eV_per_atom": -1.329, "energy_above_hull_meV_per_atom": 6, "cohesive_energy_eV_per_atom": 4.52, "band_gap_eV": 0.18, "gap_is_direct": true, "least_direct_gap_eV": 0.18, "density_g_per_cm3": 7.17, "volume_Å3_per_atom": 26.63, "magnetic_order": "antiferromagnetic", "kind_of_order_is_decided_in_this_method": true, "net_moment_μB_per_formula_unit": 0.0, "formation_energy_with_spin_orbit_eV_per_atom": -1.342, "band_gap_with_spin_orbit_eV": 0.1, "dimensions_of_bonding": 3, "is_polar": false, "nearest_neighbours_Å": {"Hf–As": 2.77, "Pu–As": 2.89, "Sr–As": 3.1}, "neighbours": {"Sr1": "6 As (4 at 3.10 and 2 at 3.20 Å) [SrAs₆ octahedron, angles 81 to 99°]", "Sr2": "6 As (2 at 3.11, 2 at 3.12 and 2 at 3.19 Å) [SrAs₆ octahedron, angles 80 to 98°]", "Pu": "6 As (4 at 2.89 and 2 at 2.90 Å) [PuAs₆ octahedron, angles 82 to 95°]", "Hf": "6 As (4 at 2.77 and 2 at 2.78 Å) [HfAs₆ octahedron, angles 87 to 93°]", "As1": "1 Hf at 2.78 Å, 2 Pu at 2.89 Å and 3 Sr (2 at 3.12 and 1 at 3.20 Å)", "As2": "1 Hf at 2.77 Å, 2 Pu at 2.89 and 2.90 Å and 3 Sr (1 at 3.10, 1 at 3.11 and 1 at 3.19 Å)"}, "lowest_mixture_of_other_formulas": [{"formula": "SrAs", "space_group": "P-62m", "share_of_atoms": 0.333, "formation_energy_eV_per_atom": -1.297, "structure_is_from": "the Materials Project"}, {"formula": "SrHfAs2", "space_group": "R-3m", "share_of_atoms": 0.333, "formation_energy_eV_per_atom": -1.34, "structure_is_from": "Alexandria"}, {"formula": "PuAs", "space_group": "Fm-3m", "share_of_atoms": 0.333, "formation_energy_eV_per_atom": -1.369, "structure_is_from": "the Materials Project"}], "energy_above_that_mixture_meV_per_atom": 6}, "structure": {"cell": {"a": 7.214, "b": 12.567, "c": 7.458, "beta": 109.06}, "sites": [["Sr", "2a", 0, 0, 0], ["Sr", "4g", 0, 0.3311, 0], ["Pu", "4h", 0, 0.1659, 0.5], ["Hf", "2d", 0, 0.5, 0.5], ["As", "4i", 0.2511, 0, 0.7167], ["As", "8j", 0.2323, 0.3396, 0.7151]], "relaxed_in": "r²SCAN+rVV10", "before_relaxation": {"source": "a calculated one from the Alexandria database", "space_group": "C2/m", "cell": {"a": 7.274, "b": 12.601, "c": 7.463, "beta": 108.99}, "sites": [["Sr", "2a", 0, 0, 0], ["Sr", "4g", 0, 0.3319, 0], ["Pu", "4h", 0, 0.1664, 0.5], ["Hf", "2d", 0, 0.5, 0.5], ["As", "4i", 0.2481, 0, 0.7126], ["As", "8j", 0.2322, 0.3384, 0.7122]]}}, "notes_on_the_results": {"notes": ["Through its 6 As, each Sr shares edges with 6 Sr, 4 Pu and 2 Hf, and corners with 4 Pu and 2 Hf. Through its 6 As, Pu shares edges with 6 Sr, 3 Pu and 3 Hf, and corners with 6 Sr. Through its 6 As, Hf shares edges with 6 Sr and 6 Pu, and corners with 6 Sr.", "The formation energy is relative to fcc Sr (ferromagnetic in r²SCAN+rVV10, unlike the real metal; the moments lower that metal by about 8 meV per Sr atom), distorted δ-Pu (not its usual form, antiferromagnetic in r²SCAN+rVV10, unlike the real metal), hcp Hf and grey As.", "In its magnetic order, a distortion strains the crystal by up to 0.4%, which is averaged out in the structure that is given.", "In r²SCAN+rVV10, a gap as narrow as this crystal's is often half the real one, or less."]}, "run_times": {"relaxation_and_ground_state": ["The learned potential PET-OMat, first guess at the structure, which DFT may not use (12 atoms): 11 s on 4 vCPUs (AMD EPYC).", "r²SCAN+rVV10 single point (12 atoms, 32 k-points, spin-polarised): 5.1 min on 4 vCPUs (Intel Xeon).", "r²SCAN+rVV10 single point, 17 runs (spin-polarised): from 22 s (12 atoms, 128 k-points, light settings) to 6.5 min (24 atoms, 144 k-points) on 16 vCPUs, summing to 33 min.", "r²SCAN+rVV10 single point (24 atoms, 64 k-points, spin-polarised, light settings): 15 min on 32 vCPUs (Intel Xeon).", "r²SCAN+rVV10 relaxation, 4 runs (spin-polarised): from 76 s (12 atoms, 63 k-points, 5 steps) to 14 min (24 atoms, 32 k-points, 4 steps) on 16 vCPUs, summing to 26 min.", "r²SCAN+rVV10 single point with band energies, 3 runs (24 atoms, spin-polarised): from 3.5 min (24 k-points, bands at 13 k-points) to 14 min (144 k-points, bands at 30 k-points) on 16 vCPUs, summing to 27 min.", "r²SCAN+rVV10+SOC single point with band energies (24 atoms, 24 k-points, bands at 13 k-points): 34 min on 16 vCPUs (Intel Xeon).", "Together these used 41 vCPU-hours."]}}